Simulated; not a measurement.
{"formula": "Sr3Ni4P4", "space_group": "Immm", "property": "plasma frequency and Fermi velocity", "method": {"name": "r²SCAN", "program": "The DFT code and BoltzTraP2 26.3.1", "known_error": "In our tests on 28 metals, its plasma frequencies missed the measured ones by 13% in the median and were mostly too high, most of all in the magnets Fe and FeSn, at 1.7 and 2.6 times the measured."}, "notes": ["BoltzTraP2 interpolated the bands from 1296 irreducible k-points. The sums over the Fermi surface are at 300 K, without spin–orbit coupling. The plasma frequency is Drude's, unscreened. All electrons are taken to have one mean free path λ, which isn't calculated. Correlations that make electrons heavier are left out."], "structure": {"cell": {"a": 3.979, "b": 4.24, "c": 22.834}, "sites": [["Sr", "2a", 0, 0, 0], ["Sr", "4j", 0.5, 0, 0.149], ["Ni", "4i", 0, 0, 0.2499], ["Ni", "4j", 0.5, 0, 0.4007], ["P", "4i", 0, 0, 0.4464], ["P", "4j", 0.5, 0, 0.3006]], "relaxed_in": "r²SCAN", "starting_structure": "a calculated one from the Alexandria database"}, "values": {"plasma_frequency_eV": 3.14, "rms_fermi_velocity_1e5_m_per_s": 3.39, "resistivity_times_mean_free_path_1e-16_ohm_m2": 17.9, "lowest_plasma_frequency_eV": 2.44, "highest_plasma_frequency_eV": 3.79, "resistivity_times_mean_free_path_along_best_axis_1e-16_ohm_m2": 13.4, "resistivity_times_mean_free_path_along_worst_axis_1e-16_ohm_m2": 27.2}, "ground_state": {"method": "r²SCAN", "program": "dft", "energy_above_hull_meV_per_atom": 79, "magnetic_order": "none"}, "notes_on_the_results": {"notes": ["The plasma frequency is 3.79 eV along a, 3.02 along b and 2.44 along c, with a root mean square of 3.14. On their own k-mesh, these sums have 0.57 states per eV and atom at the Fermi level.", "The resistivity times λ is 13.4 × 10⁻¹⁶ Ω m² along a, 17.8 along b and 27.2 along c, with a harmonic mean of 17.9."]}, "run_times": {"this_property": ["r²SCAN single point with band energies, 7 runs (11 atoms, 240 k-points): from 12 s (bands at 82 k-points) to 53 s (bands at 1,296 k-points) on 16 vCPUs (Intel Xeon), summing to 3.9 min.", "BoltzTraP2, band interpolation and Boltzmann transport, 4 runs (11 atoms, 7 bands): from 3 s (82 irreducible k-points) to 8 s (1,296 irreducible k-points) on 4 vCPUs (Intel Xeon), summing to 18 s.", "Together these used 63 vCPU-minutes."]}}